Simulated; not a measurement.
{"material": "amorphous Sb₅₇Se₄₃", "family": "selector and phase-change alloys", "design": {"base": "Sb", "second": "Se", "second_percent": 43, "third": null, "third_percent": 0, "fourth": null, "fourth_percent": 0}, "nominal_atomic_percent": {"Sb": 57.0, "Se": 43.0}, "method": "One cell of this glass, which learned potentials quenched from the melt and DFT then relaxed. One cell's values scatter about the glass's. The melts were cooled under a load, which was chosen to bring six trial glasses near their measured densities. So fast a quench leaves more disorder than a real glass has, and the composition may really crystallise or unmix. VASP then calculated the cells in r²SCAN+rVV10 at one k-point, without spin. A learned potential proposes how the ions follow a strain or a field, and directions in which it slides are pinned. That can leave one cell's modulus a fifth too high. The moduli are Voigt's averages, an upper bound. Neighbours are counted within 0.4 Å of the sum of their covalent radii but not across four-membered rings, and their means are over the atoms. The mean bond length averages each kind of bond's median. The formation energy is from the elements' crystals and molecules, with no correction. The electrons' responses are plain r²SCAN's. The spectrum is of independent electrons on a finer mesh, with the empty bands raised by HSE06's shift. Tauc's line is fitted where α is 100,000 to 400,000 per cm. The index is at 1550 nm, from that spectrum alone. The index leaves out the defects' absorption, below the Tauc gap or under 0.25 eV in r²SCAN. A nearly gapless cell's index can be a fifth from the others'.", "check_against_measurements": {"summary": "Against measurements on chalcogenide films and glasses, this method's mean error, and its root-mean-square error in a change, were: density 3% low and 4% (32 cases, and 1 with no value); Young's modulus 14% low and 20% (32 cases); index 7% high and 11% (18 cases); dielectric constant κ 4% high and 24% (8 cases, and 2 with no value); Tauc gap 22% low and 29% (27 cases). Over amorphous materials of all sorts, they were 1% high and 2% for 50 bond lengths, and 1% high and 13% for 53 coordination numbers. Between like materials the Tauc gap did no better than predicting no change. There were too few cases to judge dielectric constant κ. No formation energy or thermal conductivity was compared.", "properties": {"density": {"bar": "met", "least_change_taken_as_resolved": "10%"}, "Young's modulus": {"bar": "missed, with an error in a change of 20%, against a bar of 13% and 44% for predicting no change", "least_change_taken_as_resolved": "22%"}, "refractive index": {"bar": "missed, with an error in a change of 11%, against a bar of 3.5% and 22% for predicting no change", "least_change_taken_as_resolved": "13%"}, "mean bond length": {"bar": "missed, with an error in a change of 2.7% among films, against a bar of 2% and 22% for predicting no change", "least_change_taken_as_resolved": "4%"}, "mean coordination number": {"bar": "missed, with an error in a change of 13% (15% among films), against a bar of 10% and 69% for predicting no change", "least_change_taken_as_resolved": "17%"}}, "failed": {"Tauc gap, between like materials": "an error in a change of 29%, against a bar of 9% and 24% for predicting no change"}}, "atoms_in_the_cell": {"Sb": 56, "Se": 42}, "density_g_per_cm3": 5.68, "youngs_modulus_gpa": 25.676, "mean_coordination": 2.755, "mean_bond_length_angstrom": 2.743, "formation_energy_ev_per_atom": -0.081, "refractive_index": 4.813, "tauc_gap_ev": 0.664, "bulk_modulus_gpa": 22.412, "shear_modulus_gpa": 9.807, "hse06_gap_between_levels_at_gamma_ev": 0.544, "failures": ["It gave no response to a field. Its ε∞ was very uneven or far too large, as a level in the gap can make it, and is left out."], "structure_from_the_learned_potential": {"cubic_cell_side_angstrom": 14.218, "positions_angstrom": {"Sb": [[10.813, 2.959, 13.72], [10.273, 13.199, 13.467], [9.223, 2.355, 10.826], [6.275, 3.886, 11.305], [7.832, 10.231, 10.104], [11.833, 1.295, 10.193], [14.081, 3.669, 9.339], [8.272, 9.32, 0.745], [4.415, 8.413, 1.059], [10.199, 6.473, 5.232], [0.272, 7.84, 5.644], [7.025, 8.227, 12.606], [3.417, 6.24, 4.169], [7.555, 2.356, 4.661], [7.866, 12.938, 2.96], [7.533, 14.036, 13.207], [4.005, 13.877, 4.273], [0.268, 13.857, 3.598], [11.128, 12.996, 7.393], [8.182, 11.77, 7.566], [0.239, 12.944, 7.302], [3.49, 1.106, 10.994], [1.477, 6.453, 11.326], [0.557, 4.976, 5.316], [5.343, 13.854, 9.143], [9.311, 6.838, 11.449], [10.931, 12.774, 10.265], [12.617, 3.648, 6.802], [11.7, 13.666, 1.777], [2.74, 2.211, 4.912], [2.873, 10.609, 3.813], [6.592, 7.912, 5.833], [11.495, 10.411, 4.168], [7.592, 1.441, 1.902], [13.191, 7.841, 8.225], [9.381, 9.211, 6.941], [5.325, 4.056, 1.888], [9.905, 7.012, 1.473], [10.613, 10.342, 13.568], [6.314, 8.118, 8.788], [13.242, 4.954, 2.863], [8.0, 14.001, 10.404], [1.937, 8.15, 2.595], [2.03, 10.133, 10.66], [8.945, 3.172, 8.077], [6.703, 13.946, 5.437], [6.261, 5.619, 13.653], [12.99, 4.97, 13.372], [1.775, 2.082, 0.578], [4.203, 12.438, 0.319], [12.773, 1.028, 12.879], [4.846, 4.344, 7.707], [3.729, 10.732, 7.311], [13.711, 11.917, 10.746], [2.525, 4.767, 1.328], [0.679, 10.008, 0.12]], "Se": [[1.662, 11.94, 1.825], [0.683, 2.71, 12.524], [11.583, 7.265, 13.713], [10.17, 8.939, 10.167], [5.737, 6.549, 2.846], [2.895, 2.615, 7.486], [3.205, 10.125, 13.422], [3.306, 6.159, 13.537], [8.603, 4.955, 0.584], [0.632, 14.053, 9.849], [4.728, 11.253, 9.764], [11.797, 10.136, 7.082], [2.987, 13.226, 7.06], [9.97, 1.157, 6.799], [6.447, 2.304, 8.121], [0.002, 8.601, 11.724], [12.207, 4.878, 10.815], [4.013, 4.587, 10.206], [4.027, 7.454, 6.378], [12.059, 10.643, 1.526], [13.785, 12.194, 13.326], [4.822, 0.786, 1.915], [5.229, 10.455, 2.631], [0.101, 1.07, 5.912], [11.317, 5.867, 7.624], [0.975, 10.088, 8.219], [7.716, 6.043, 9.454], [3.432, 7.918, 10.467], [12.564, 7.931, 3.914], [10.296, 13.28, 3.941], [6.397, 11.734, 13.164], [7.792, 5.509, 5.844], [0.988, 5.981, 8.636], [6.108, 10.889, 6.088], [10.545, 1.918, 1.907], [9.0, 9.619, 4.284], [10.921, 4.282, 3.976], [5.141, 3.503, 4.606], [0.06, 11.586, 4.84], [13.974, 2.442, 2.24], [5.066, 2.097, 12.836], [2.695, 13.487, 12.6]]}}, "structure_relaxed_by_dft": {"cubic_cell_side_angstrom": 14.363, "positions_angstrom": {"Sb": [[10.879, 2.949, 13.822], [10.388, 13.304, 13.454], [9.245, 2.403, 10.871], [6.282, 3.915, 11.506], [8.022, 10.431, 10.327], [11.937, 1.409, 10.301], [14.205, 3.785, 9.392], [8.338, 9.429, 0.675], [4.375, 8.538, 0.976], [10.216, 6.546, 5.336], [0.164, 7.857, 5.619], [7.106, 8.356, 12.659], [3.461, 6.289, 4.159], [7.696, 2.417, 4.657], [8.034, 13.025, 3.034], [7.727, 14.337, 13.317], [4.241, 13.885, 4.482], [0.172, 13.853, 3.57], [11.293, 13.128, 7.352], [8.384, 11.928, 7.775], [0.32, 13.085, 7.364], [3.412, 1.24, 11.388], [1.678, 6.33, 11.395], [0.497, 4.999, 5.33], [5.304, 14.336, 9.413], [9.26, 6.835, 11.388], [11.215, 12.992, 10.261], [12.719, 3.663, 6.809], [11.844, 13.61, 1.728], [2.928, 2.091, 4.899], [2.807, 10.564, 3.866], [6.623, 8.012, 5.683], [11.61, 10.509, 4.275], [7.845, 1.359, 1.953], [13.496, 7.973, 8.341], [9.512, 9.268, 7.106], [5.377, 4.063, 1.783], [10.012, 7.119, 1.312], [10.728, 10.386, 13.66], [6.425, 8.522, 8.668], [13.256, 5.033, 2.897], [7.995, 14.175, 10.444], [1.936, 8.149, 2.537], [2.073, 9.949, 10.678], [9.007, 3.334, 8.13], [6.956, 14.175, 5.533], [6.351, 5.757, 13.8], [13.117, 5.015, 13.523], [1.564, 2.042, 0.788], [4.22, 12.762, 0.569], [12.847, 1.029, 12.989], [4.811, 4.434, 7.804], [4.085, 11.004, 7.77], [14.002, 12.081, 10.694], [2.544, 4.71, 1.436], [0.748, 10.059, 0.006]], "Se": [[1.52, 11.928, 1.91], [0.54, 2.85, 12.868], [11.441, 7.301, 13.518], [10.247, 8.943, 10.163], [5.726, 6.545, 2.797], [2.924, 2.636, 7.466], [3.224, 10.293, 13.547], [3.219, 6.161, 13.764], [8.624, 5.032, 0.608], [0.764, 14.296, 10.034], [5.063, 11.753, 10.119], [11.945, 10.303, 7.116], [3.112, 13.381, 7.215], [10.029, 1.265, 6.911], [6.505, 2.454, 8.036], [0.131, 8.518, 11.759], [12.413, 4.997, 10.91], [3.951, 4.325, 10.327], [4.074, 7.701, 6.269], [12.146, 10.695, 1.512], [13.866, 12.142, 13.277], [4.933, 0.699, 2.044], [5.164, 10.436, 2.728], [0.162, 0.929, 5.942], [11.423, 5.807, 7.596], [1.204, 9.66, 8.187], [7.467, 6.28, 9.451], [3.661, 7.833, 10.679], [12.568, 7.976, 3.94], [10.498, 13.368, 3.949], [6.436, 12.148, 13.542], [7.757, 5.656, 5.977], [1.053, 6.051, 8.654], [6.217, 11.113, 6.297], [10.628, 1.815, 1.844], [9.084, 9.774, 4.471], [10.92, 4.373, 3.929], [5.235, 3.474, 4.552], [14.363, 11.719, 5.003], [13.965, 2.476, 2.473], [5.151, 2.184, 13.149], [2.646, 13.816, 13.085]]}}, "run_times": ["melt and quench on a learned NEP in LAMMPS, and an anneal on PET-MAD-S 1.6, 6 runs (98 to 102 atoms): 1,080 to 1,326 s each on 4 vCPUs (AMD EPYC).", "r²SCAN+rVV10 relaxation in VASP, 6 runs (98 to 102 atoms): 431 to 912 s each on 16 vCPUs (AMD EPYC, Intel Xeon).", "r²SCAN response to a field in VASP, 3 runs (98 to 102 atoms): 1,138 to 4,802 s each on 16 vCPUs (AMD EPYC, Intel Xeon).", "r²SCAN+rVV10 force constants in VASP, 2 runs (98 to 102 atoms): 400 to 585 s each on 16 vCPUs (AMD EPYC, Intel Xeon).", "r²SCAN+rVV10 elastic constants in VASP, 5 runs (98 to 102 atoms): 601 to 1,098 s each on 16 vCPUs (AMD EPYC, Intel Xeon).", "HSE06 levels in VASP, 4 runs (98 to 102 atoms): 137 to 246 s each on 16 vCPUs (AMD EPYC, Intel Xeon).", "r²SCAN optical spectrum in VASP, 4 runs (98 to 102 atoms): 385 to 674 s each on 16 vCPUs (AMD EPYC, Intel Xeon).", "r²SCAN+rVV10 elastic constants in VASP, with no result: 808 s on 16 vCPUs (Intel Xeon).", "r²SCAN response to a field in VASP, with no result: 8,753 s on 16 vCPUs (AMD EPYC)."]}